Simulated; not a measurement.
{"formula": "CsCrGe2Br8", "space_group": "P-3", "property": "relaxed structure and formation energy", "method": {"name": "r²SCAN+U+rVV10 (U = 1 eV on Cr)", "program": "dft", "known_error": "On oxides and halides with a U in our tests, it missed measured formation enthalpies by 0.03 eV per atom and volumes by 2% on average. Its competing phases and elements may have used any of our builds. Put on one zero, their energies agreed within 0.13 meV per atom in nine of ten, but about one magnetic run in fifty ended in another state."}, "notes": ["A learned potential took the relaxation's first steps, and DFT finished it. No distortion of lower symmetry was looked for, except any that an order of spins or orbitals brings, so the crystal may be unstable against one.", "The hull is built from a list of measured and predicted phases of these elements, in the same method. Most of those were relaxed by a learned potential and then loosely by DFT, which in a few left the potential's cell as it was.", "The energies of the metals with a U, and of O₂, F₂ and Cl₂, each have a shift that is fitted to measured formation enthalpies.", "A label such as Br1 counts that element's sites, in the structure's order.", "Our list of phases has no other structure of this formula, so none was compared.", "In our tests on five chlorides and bromides, the gap in r²SCAN with a U was up to 1.5 eV too narrow.", "r²SCAN+U+rVV10 can choose the wrong magnetic order, or give one to a crystal that really has none."], "caution": "Some of these results are doubtful; see the notes after them.", "values": {"formation_energy_eV_per_atom": -0.953, "energy_above_hull_meV_per_atom": 36, "band_gap_eV": 1.54, "gap_is_direct": false, "least_direct_gap_eV": 1.76, "density_g_per_cm3": 4.37, "volume_Å3_per_atom": 30.7, "magnetic_order": "ferromagnetic", "kind_of_order_is_decided_in_this_method": false, "net_moment_μB_per_formula_unit": 3.0, "dimensions_of_bonding": 3, "is_polar": false, "nearest_neighbours_Å": {"Ge–Br": 2.43, "Cr–Br": 2.52, "Cs–Br": 3.65}, "neighbours": {"Cs": "12 Br (6 at 3.65 and 6 at 4.03 Å)", "Cr": "6 Br at 2.52 Å [CrBr₆ octahedron]", "Ge": "4 Br (1 at 2.43 and 3 at 2.81 Å) [GeBr₄, with angles of 90 and 120°]", "Br1": "1 Ge at 2.43 Å and 3 Cs at 4.03 Å", "Br2": "1 Cr at 2.52 Å, 1 Ge at 2.81 Å (Cr–Br–Ge 105°) and 1 Cs at 3.65 Å"}, "lowest_mixture_of_other_formulas": [{"formula": "CsGeBr3", "space_group": "R3m", "share_of_atoms": 0.417, "formation_energy_eV_per_atom": -1.239, "structure_is_from": "the Materials Project"}, {"formula": "CrBr3", "space_group": "R-3", "share_of_atoms": 0.333, "formation_energy_eV_per_atom": -0.996, "structure_is_from": "the Materials Project"}, {"formula": "GeBr2", "space_group": "P2_1/c", "share_of_atoms": 0.25, "formation_energy_eV_per_atom": -0.563, "structure_is_from": "the Materials Project"}], "energy_above_that_mixture_meV_per_atom": 36}, "structure": {"cell": {"a": 6.895, "c": 8.947}, "sites": [["Cs", "1a", 0, 0, 0], ["Cr", "1b", 0, 0, 0.5], ["Ge", "2d", "1/3", "2/3", 0.3393], ["Br", "2d", "1/3", "2/3", 0.0673], ["Br", "6g", 0.0711, 0.3268, 0.6625]], "relaxed_in": "r²SCAN+U+rVV10 (U = 1 eV on Cr)", "before_relaxation": {"source": "a calculated one from the Alexandria database", "space_group": "P-3", "cell": {"a": 7.11, "c": 9.425}, "sites": [["Cs", "1a", 0, 0, 0], ["Cr", "1b", 0, 0, 0.5], ["Ge", "2d", "1/3", "2/3", 0.3467], ["Br", "2d", "1/3", "2/3", 0.0853], ["Br", "6g", 0.0546, 0.3132, 0.6554]]}}, "notes_on_the_results": {"notes": ["The lowest orders that were compared lie within 1 meV per magnetic atom of each other, so in this method the crystal would order only below about 10 K, if at all, unless other pairs of spins couple more strongly.", "Through its 6 Br, Cr shares corners with 6 Ge. Through its 4 Br, Ge shares corners with 3 Cr. That count leaves out Cs.", "The formation energy is relative to bcc Cs, Cr's fitted energy, diamond Ge and solid Br₂.", "The magnetic order is undecided, since the lowest states are too close to rank with confidence.", "Occupations of the d shells' natural orbitals, out of 1 for each spin, with U = 1 eV on Cr: Cr, majority 0.99 × 3, 0.43 × 2 and minority 0.26 × 2, 0.08, 0.07 × 2.", "The band gap is indirect, from a point near k = (0.15, −0.01, 0.49) to M. Both edges of the gap belong to the majority spin. The least direct gap within one spin lies at a point near k = (0.26, −0.2, 0.44). Here k is in the reciprocal axes of the conventional cell."]}, "run_times": {"relaxation_and_ground_state": ["The learned potential PET-OMat, first guess at the structure, which DFT may not use (12 atoms): 14 s on 4 vCPUs (Intel Xeon).", "r²SCAN+U+rVV10 single point, 3 runs (12 atoms, 24 k-points): from 9 s (light settings) to 19 s (spin-polarised) on 4 vCPUs (Intel Xeon), summing to 43 s.", "r²SCAN+U+rVV10 single point, 5 runs (spin-polarised): from 9 s (24 atoms, 12 k-points, light settings) to 22 s (24 atoms, 75 k-points) on 16 vCPUs (Intel Xeon), summing to 78 s.", "r²SCAN+U+rVV10 relaxation (12 atoms, 24 k-points, spin-polarised, 7 steps): 19 s on 16 vCPUs (Intel Xeon).", "r²SCAN+U+rVV10 single point with band energies, 3 runs (12 atoms, 150 k-points, spin-polarised): from 18 s (bands at 37 k-points) to 33 s (bands at 32 k-points) on 16 vCPUs (Intel Xeon), summing to 82 s.", "Together these used 52 vCPU-minutes."]}}